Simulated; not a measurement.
{"formula": "V4Mo2Ga3C3", "space_group": "C2/c", "property": "orbital make-up of the electronic states", "method": {"name": "r²SCAN, with Löwdin's projections of the states", "program": "our DFT code", "known_error": "In our tests on 61 crystals, our DFT code and VASP agreed within 0.05 eV on a centre and 1 point on a share nine times in ten, but another choice of orbitals often changes a share by 10 to 60% of itself, and typically moves a centre by 0.1 eV, or by 0.3 for an early metal's d and 0.7 for a metal's p."}, "notes": ["Our DFT code projects the states on free atoms' orbitals, made orthogonal by Löwdin's method, and our own script averages over energy, so counts and shares are approximate.", "A shell's centre is the mean energy of the middle 80% of its filled states, over all its element's atoms, and its marks are the means around their 10% and 90% points. Its count includes its share of the bonds, so a formally empty shell has one too.", "Energies are from the Fermi level, and states are counted down to −17 eV. A shell may have gaps between its marks, so its centre is a mean and needn't be a level. Weight in a distant band can pull a mark far out, and the centre too.", "Densities of states are of both spins, and are converged to about 5%, except beside narrow peaks and in dips. Those at the Fermi level are averaged over about 0.1 eV, so beside a steep edge they take in its tail.", "The rest of the states lies in shells that aren't named, such as most elements' outer s, or in no orbital, as between the atoms. Most metals' empty p shells aren't projected on, so their neighbours' counts and shares take in part of that weight."], "values": {"filled_shells": {"V 3d": {"electrons_per_atom": 3.9, "centre_eV": -2.74, "lower_mark_eV": -6.7, "upper_mark_eV": -0.4}, "Mo 4d": {"electrons_per_atom": 5.2, "centre_eV": -3.59, "lower_mark_eV": -8.0, "upper_mark_eV": -0.7}, "Ga 4s": {"electrons_per_atom": 1.1, "centre_eV": -6.83, "lower_mark_eV": -9.7, "upper_mark_eV": -3.5}, "Ga 4p": {"electrons_per_atom": 2.2, "centre_eV": -3.62, "lower_mark_eV": null, "upper_mark_eV": -1.5}, "C 2p": {"electrons_per_atom": 3.2, "centre_eV": -5.12, "lower_mark_eV": -6.6, "upper_mark_eV": -3.5}}, "states_at_the_fermi_level_per_eV_per_atom": 0.53, "mean_states_per_eV_per_atom_in_ranges_from_the_fermi_level": {"−1.5 to 0 eV": 0.43, "−0.3 to 0 eV": 0.45, "0 to 0.3 eV": 0.7, "0 to 1.5 eV": 0.89}, "shares_at_the_fermi_level_percent": {"V 3d": 66, "Mo 4d": 25, "Ga 4p": 5, "C 2p": 2, "the rest": 2}, "states_at_the_fermi_level_per_eV_per_atom_of_its_element": {"V 3d": 1.06, "Mo 4d": 0.79, "Ga 4s": 0.008, "Ga 4p": 0.1, "C 2p": 0.048}}, "structure": {"cell": {"a": 8.913, "b": 5.148, "c": 13.148, "beta": 103.04}, "sites": [["V", "8f", 0.1118, 0.0855, 0.0853], ["V", "8f", 0.2227, 0.0821, 0.4147], ["Mo", "8f", 0.0519, 0.418, 0.9093], ["Ga", "4e", 0, 0.933, 0.25], ["Ga", "8f", 0.1753, 0.4082, 0.2506], ["C", "4c", 0.25, 0.25, 0], ["C", "8f", 0.0862, 0.2414, 0.5]], "relaxed_in": "r²SCAN", "starting_structure": "a calculated one from the Open Quantum Materials Database"}, "ground_state": {"method": "r²SCAN", "program": "our DFT code", "energy_above_hull_meV_per_atom": 29, "magnetic_order": "none"}, "notes_on_the_results": {"notes": ["Part of Ga 4p lies far down, among the s bands, which pull its lower mark down to −8.2 eV, so that isn't given as a value.", "Within 1.5 eV of the Fermi level the density of states, per eV and atom and averaged over about 0.1 eV, is highest (1.46) at +1.35 eV. Within 1.5 eV of the Fermi level it is lowest (0.34) at the lower end of that range."]}, "run_times": {"this_property": ["Our DFT code, r²SCAN single point with density of states (24 atoms, 192 k-points, 1,125-point k-mesh for the density of states): 78 s on 16 vCPUs (AMD EPYC)."]}}